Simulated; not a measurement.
{"formula": "CsAgPS3", "space_group": "C2/m", "property": "electric field gradients and quadrupole couplings", "method": {"name": "r²SCAN+rVV10", "program": "dft", "known_error": "In our tests on 74 crystals, 83 quadrupole couplings of various elements lay typically 10% from the measured ones, and within 25% four times in five, though small ones can be far off."}, "notes": ["The gradients are for atoms at rest. Vzz is the tensor's principal value of largest size. A coupling is the size of eQVzz/h, for the isotope's tabulated quadrupole moment Q (Stone, IAEA, INDC(NDS)-0833, 2021). A site's number counts its element's sites in the structure's order.", "The remaining notes are on the crystal's structure and ground state.", "r²SCAN+rVV10 puts Cu's and Ag's filled d levels too high, so such a compound's gap is typically 0.6 to 1.1 eV too narrow, and can close."], "caution": "Some of these results are doubtful; see the notes after them.", "structure": {"cell": {"a": 12.477, "b": 7.081, "c": 7.942, "beta": 110.84}, "sites": [["Cs", "4i", 0.197, 0, 0.7226], ["Ag", "4g", 0, 0.2532, 0], ["P", "4i", 0.4792, 0, 0.3488], ["S", "4i", 0.3105, 0, 0.2185], ["S", "8j", 0.062, 0.2584, 0.317]], "relaxed_in": "r²SCAN+rVV10", "starting_structure": "a calculated one from the Open Quantum Materials Database"}, "values": {"sites": {"Cs": {"Vzz_1e21_V_per_m2": 4.84, "asymmetry": 0.84, "isotope": "133Cs", "quadrupole_coupling_size_MHz": 0.401, "highest_NQR_line_MHz": 0.079}, "Ag": {"Vzz_1e21_V_per_m2": -22.9, "asymmetry": 0.14}, "P": {"Vzz_1e21_V_per_m2": -1.64, "asymmetry": 0.49}, "S1": {"Vzz_1e21_V_per_m2": 19.3, "asymmetry": 0.2, "Vzz_axis": "towards a neighbouring P", "isotope": "33S", "quadrupole_coupling_size_MHz": 32.4, "highest_NQR_line_MHz": 16.3}, "S2": {"Vzz_1e21_V_per_m2": 17.3, "asymmetry": 0.74, "Vzz_axis": "towards a neighbouring P", "isotope": "33S", "quadrupole_coupling_size_MHz": 29.1, "highest_NQR_line_MHz": 15.8}}}, "ground_state": {"method": "r²SCAN+rVV10", "program": "dft", "energy_above_hull_meV_per_atom": 27, "magnetic_order": "none"}, "notes_on_the_results": {"notes": ["By Löwdin's projections, S1's p orbital along the axis of Vzz holds 1.16 electrons, and the two across it 1.72 each on average; S2's p orbital along the axis of Vzz holds 1.20 electrons, and the two across it 1.69 each on average. These counts move charge from anions to cations, so they compare only between sites with like neighbours, and to about 0.03 electron. In our tests such counts followed large changes of a gradient, but not always those of about 10%.", "Where the asymmetry is near 1, Vzz's sign and axis say little.", "The remaining notes are on the crystal's structure and ground state.", "The crystal lies 27 meV per atom above another structure of this formula, one built by analogy with a form of CsCuPS₃, in space group P2_1/c."]}, "run_times": {"this_property": ["r²SCAN+rVV10 single point with electric field gradients (12 atoms, 135 k-points): 27 s on 16 vCPUs (Intel Xeon).", "r²SCAN+rVV10 single point (12 atoms, 135 k-points): 10 s on 16 vCPUs (AMD EPYC).", "Together these used 9.9 vCPU-minutes."]}}